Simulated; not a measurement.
{"formula": "C5H4Br13Cu5N", "space_group": "P-1", "property": "Bader charges", "method": {"name": "r²SCAN+rVV10, with Bader's analysis of the density", "program": "our DFT code", "known_error": "In our tests on over 100 crystals, our DFT code's and VASP's mean charges of an element differed by 0.01 e in the median, and by about 0.3 e at most, in perchlorates, where our DFT code's match a calculation with all the electrons."}, "notes": ["Sites are numbered by element in the order of the structure's list, and are given only where an element's atoms differ by 0.05 e or more.", "A Bader charge is not an oxidation state: in a salt it's usually smaller, and in an alloy it also counts how the atoms share the space.", "Our own script averages the atoms' charges, and gives any maximum of the density on a bond between two like atoms of a non-metal or metalloid to those atoms.", "The remaining notes are on the crystal's structure and ground state.", "r²SCAN binds monovalent Cu in halides too weakly against divalent Cu and the metal, by 0.3 to 0.5 eV for each Cu atom in our tests against measurement. So it makes the real CuCl, CuBr and CuI unstable, and halides with less Cu too stable.", "Without a U, the gap in r²SCAN+rVV10 of a compound with moments on an open d shell can be several times too narrow.", "r²SCAN+rVV10 can choose the wrong magnetic order, or give one to a crystal that really has none."], "caution": "The crystal's structure or ground state is in some doubt; see the notes after the results.", "structure": {"cell": {"a": 9.689, "b": 9.861, "c": 12.816, "alpha": 102.86, "beta": 96.84, "gamma": 98.96}, "sites": [["N", "2i", 0.1992, 0.4, 0.1398], ["H", "2i", 0.0604, 0.3603, 0.2455], ["H", "2i", 0.1187, 0.3708, 0.0742], ["H", "2i", 0.3389, 0.4409, 0.0361], ["H", "2i", 0.5037, 0.5108, 0.376], ["Cu", "2i", 0.0375, 0.8382, 0.2555], ["Cu", "2i", 0.1404, 0.88, 0.536], ["Cu", "2i", 0.2278, 0.9252, 0.8164], ["Cu", "2i", 0.3106, 0.9597, 0.0905], ["Cu", "2i", 0.4498, 0.9833, 0.3626], ["C", "2i", 0.1695, 0.396, 0.2386], ["C", "2i", 0.2797, 0.4362, 0.325], ["C", "2i", 0.3294, 0.4416, 0.1194], ["C", "2i", 0.4169, 0.4801, 0.3088], ["C", "2i", 0.441, 0.4826, 0.2045], ["Br", "2i", 0.025, 0.6904, 0.3846], ["Br", "2i", 0.046, 0.0049, 0.1448], ["Br", "2i", 0.0595, 0.3686, 0.8872], ["Br", "2i", 0.1473, 0.0341, 0.4141], ["Br", "2i", 0.1496, 0.7278, 0.659], ["Br", "2i", 0.2125, 0.7671, 0.9351], ["Br", "2i", 0.2421, 0.4277, 0.4634], ["Br", "2i", 0.256, 0.0751, 0.689], ["Br", "2i", 0.3303, 0.7962, 0.2084], ["Br", "2i", 0.3526, 0.1123, 0.9687], ["Br", "2i", 0.3754, 0.4594, 0.8214], ["Br", "2i", 0.443, 0.8246, 0.4821], ["Br", "2i", 0.4546, 0.1387, 0.2416]], "relaxed_in": "r²SCAN+rVV10", "starting_structure": "a measured one from the Crystallography Open Database"}, "values": {"mean_charges_e": {"N": -1.34, "H": 0.24, "Cu": 0.82, "C": 0.22, "Br": -0.37}, "charges_of_unlike_sites_e": {"H1": 0.18, "H2": 0.51, "H3": 0.16, "H4": 0.13, "C1": 0.55, "C2": -0.03, "C3": 0.54, "C4": 0.07, "C5": -0.03, "Br1": -0.42, "Br2": -0.52, "Br3": -0.53, "Br4": -0.43, "Br5": -0.43, "Br6": -0.4, "Br7": 0.02, "Br8": -0.44, "Br9": -0.44, "Br10": -0.43, "Br11": 0.03, "Br12": -0.43, "Br13": -0.43}, "mean_basin_volumes_Å3": {"N": 13.7, "H": 5.1, "Cu": 12.4, "C": 9.8, "Br": 33.5}}, "ground_state": {"method": "r²SCAN+rVV10", "program": "our DFT code", "energy_above_hull_meV_per_atom": 113, "magnetic_order": "ferrimagnetic", "kind_of_order_is_decided_in_this_method": false}, "notes_on_the_results": {"notes": ["The remaining notes are on the crystal's structure and ground state.", "The magnetic order is undecided, since the lowest states are too close to rank with confidence.", "The gap depends on the order: in r²SCAN+rVV10 and on the same k-points, another state, with opposed spins and no net moment, has a gap that is 0.10 eV wider."]}, "run_times": {"this_property": ["Our DFT code, r²SCAN+rVV10 single point with Bader charges (56 atoms, 40 k-points, spin-polarised): 3.7 min on 16 vCPUs (AMD EPYC)."]}}